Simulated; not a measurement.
{"step": "CH3CH(CH3)NC(CH3)NC(CH3)CH3* → CH3CH(CH3)NC(CH3)NC(CH2)CH3* + H*", "face": "NiAl(110)", "about": "Part of a network of reactions for the thermal atomic layer deposition of NiAl on itself. The slab was cut from the crystal at rev-vdW-DF2's lattice (a = 2.881 Å), and is 6.2 Å thick, with its lowest 50% of atoms held and Al and Ni outermost. In rev-vdW-DF2 it had the lowest surface energy of 8 endings of 5 low-index faces that aren't polar, each in its smallest cell, at chemical potentials midway between those of the film's equilibria with its two neighbouring solids. In rev-vdW-DF2's tests of this slab with Cl, CO and an adatom, a finer k-mesh than the energies' moved an energy of adsorption by up to 0.02 eV (1.2%), a wider cell (where the site was the same) by 0.01 eV (1.1%), and more held layers by 0.04 eV (2.9%), where the percentages are of those energies' mean size.", "method": "Plane-wave PAW DFT in our DFT code. rev-vdW-DF2 made the structures and vibrations, from starts that learned potentials proposed, and r²SCAN+rVV10, optB88-vdW and RPBE are single points on those structures. optB88-vdW is close kin to rev-vdW-DF2, so their agreement shows little, and RPBE has no dispersion, so it binds large fragments too weakly. A star marks what is adsorbed. Each fragment is alone in its cell on a clean face, where a film that grows is crowded and rough. Energies are electronic, with no zero-point energy unless they say so. The slab is Al56Ni56, with its lowest 56 atoms held, in a cell of 1.64 nm² by 25 Å, with a dipole correction. Its k-mesh is 2×2 shifted for structures and 3×3 for energies, which are extrapolated from a Gaussian smearing of 0.2 eV. Each energy had a search for lower electronic states. rev-vdW-DF2's also tested for a magnet, and the other methods have spin only where it found one. Wavenumbers are with the slab held still, so by the reduced mass the stretch of a bond to one of its atoms is too low, by up to about half where that atom is much the lighter. Reactants and products are each at their lowest found, and apart, from runs that aren't among those timed here. Free molecules and solids were relaxed in rev-vdW-DF2 too, in cells and meshes of their own, and each method has one cutoff for them and the slab. Atoms count as bonded within 1.22 times the sum of their covalent radii plus 0.1 Å, and hollows of different stacking aren't told apart.", "search": "The learned potential PET-MAD began 18 scans and 40 guesses with the bonds half made, and refined the lowest, which it also tried at 24 other places. Another learned potential climbed from 32 copies of the lowest tops. DFT tried 2 of the lowest paths, and a lower one may exist. Moves between sites and conformers are taken to be faster than the step. One calculator jumped between all these structures, which is the likely cause of any warning on its trajectory's energy.", "known_errors": ["Against 15 barriers of small molecules on Ru, Rh, Ir and NiAl, derived from measurements (three are those of functionals that match molecular beams, one of them RPBE), the mean absolute error was 0.41 eV (46% of the mean size) in rev-vdW-DF2, 0.50 (55%) in r²SCAN+rVV10, 0.35 (39%) in optB88-vdW and 0.16 (18%) in RPBE. On average rev-vdW-DF2 put the 7 from the gas 0.56 eV (77%) too low, the 5 splittings on the surface 0.29 eV (31%) too low and the 3 recombinations 0.28 eV (22%) too high. In rev-vdW-DF2, 29 differences between them of over 0.2 eV (0.87 on average) were 58% off, and 86% had the right sign. So rev-vdW-DF2 missed our pass mark (0.2 eV and 25%, with differences under 50% off and 85% right in sign). RPBE met it. Trends between faces are barely tested. No measured case had a halogen, a precursor or a large ligand, or was on Mo or a silicide.", "A random 162 steps were searched again on PET-MAD alone, about three times as hard and from another seed. In rev-vdW-DF2 its top was over 0.1 eV lower (about 14% of a typical barrier) in 24, and that much higher in 11. Only 10 of the lower ones were converged saddles that lead to the products, and those were at most 0.5 eV lower.", "As a test of the program alone, VASP made r²SCAN+rVV10 single points on the same structures for 1099 steps of smaller fragments without spin. Its barriers differed from our DFT code's by a mean 0.004 eV (0.6% of their mean size), and by at most 0.03."], "outcome": "The top is a saddle that was converged on DFT's forces, with a negative curvature along its mode. DFT relaxations from its two sides gave the structures before and after it. Those could stop at 0.05 eV/Å, so either may be a shelf and no true minimum.", "top_above_the_reactants_eV": {"rev-vdW-DF2": 0.76, "r²SCAN+rVV10": 0.7, "optB88-vdW": 0.86, "RPBE": 0.83, "range": "0.16 eV, 20% of their mean size (0.16 eV without RPBE)"}, "top_above_the_free_molecule_eV": {"rev-vdW-DF2": -0.93, "r²SCAN+rVV10": -1.24, "optB88-vdW": -0.88, "RPBE": 1.2, "range": "2.44 eV, 230% of their mean size (0.36 eV without RPBE)", "signs": "differ, but only by RPBE's"}, "reaction_energy_eV": {"rev-vdW-DF2": -0.15, "r²SCAN+rVV10": -0.32, "optB88-vdW": -0.06, "RPBE": -0.07, "range": "0.26 eV, 173% of their mean size (0.26 eV without RPBE)", "signs": "agree"}, "rates": {"about": "By transition-state theory, at kT/h over the highest in free energy of the top and the two sides, with no tunnelling, diffusion or count of equivalent paths. Where two fragments meet, a constant is per site, and is to be multiplied by both coverages. The adsorbate's atoms vibrate harmonically on a rigid slab, with imaginary modes and those under 50 cm⁻¹ raised to that, which understates the entropy of what is loosely bound.", "°C": [200, 300, 400], "forward": {"rev-vdW-DF2_zero_point_change_to_the_top_eV": -0.14, "rev-vdW-DF2_prefactor_over_the_top_at_300_°C_per_s": "7.5e+12", "log10_rate_constant_per_s": {"rev-vdW-DF2": [6.3, 7.5, 8.3], "r²SCAN+rVV10": [6.9, 7.9, 8.7], "optB88-vdW": [5.2, 6.6, 7.5], "RPBE": [5.5, 6.8, 7.8], "range": [1.7, 1.3, 1.2], "range_without_RPBE": [1.7, 1.3, 1.2]}}, "backward": {"rev-vdW-DF2_zero_point_change_to_the_top_eV": 0.0, "rev-vdW-DF2_prefactor_over_the_top_at_300_°C_per_s": "8.9e+12", "log10_rate_constant_per_s": {"rev-vdW-DF2": [3.3, 5.0, 6.2], "r²SCAN+rVV10": [2.1, 4.0, 5.4], "optB88-vdW": [3.2, 4.9, 6.1], "RPBE": [3.4, 5.1, 6.3], "range": [1.3, 1.1, 0.9], "range_without_RPBE": [1.2, 1.0, 0.8]}}, "from_the_gas": {"about": "Of an ideal gas that is trapped at every collision, and then either leaves or takes this step, on 15 sites a nm².", "collisions_per_site_and_s_at_10_Pa": [6800.0, 6200.0, 5700.0], "log10_chance_per_collision": {"rev-vdW-DF2": [0.0, 0.0, -0.4], "r²SCAN+rVV10": [0.0, 0.0, 0.0], "optB88-vdW": [0.0, -0.1, -0.6], "RPBE": [-19.8, -17.7, -16.1], "range": [19.8, 17.7, 16.1], "range_without_RPBE": [0.0, 0.1, 0.6]}}}, "in_rev-vdW-DF2": {"apart": {"CH3CH(CH3)NC(CH3)NC(CH3)CH3*": "C to 1 Ni; N to 1 Al and 1 Ni; N to 1 Al", "CH3CH(CH3)NC(CH3)NC(CH2)CH3*": "C to 1 Al and 1 Ni; C to 1 Ni; N to 1 Al and 1 Ni; N to 1 Al", "H*": "H to 1 Al and 2 Ni"}, "along_the_path": {"before": {"eV_against_the_top_on_the_structures_mesh": -0.71, "parting_C6–H9_Å": 1.1, "bonded": "C to 1 Ni; N to 1 Al and 1 Ni; N to 1 Al"}, "top": {"eV_against_the_top_on_the_structures_mesh": 0.0, "parting_C6–H9_Å": 1.4, "bonded": "C to 1 Ni (×2); H to 1 Ni; N to 1 Al and 1 Ni; N to 1 Al"}, "after": {"eV_against_the_top_on_the_structures_mesh": -0.51, "parting_C6–H9_Å": 2.22, "bonded": "C to 1 Ni (×2); H to 1 Al and 2 Ni; N to 1 Al and 1 Ni; N to 1 Al"}}, "at_the_top": {"bonds_to_the_slab_Å": {"C5–Ni(s)": [2.08], "C6–Ni(s)": [2.1], "H9–Ni(s)": [1.62], "N10–Al(s)": [2.06], "N10–Ni(s)": [2.1], "N16–Al(s)": [1.99]}, "own_bonds_Å": {"C1–C5": 1.52, "C5–C6": 1.47, "C6–H9": 1.4, "C5–N10": 1.47, "N10–C11": 1.39, "C11–C12": 1.5, "C11–N16": 1.31, "N16–C17": 1.48, "C17–C19": 1.53, "C17–C23": 1.53}, "bader_charge_e": -1.16, "bader_charges_e": {"C1": -0.0, "C5": 0.15, "C6": -0.13, "N10": -1.28, "C11": 0.97, "C12": 0.02, "N16": -1.35, "C17": 0.32, "C19": 0.02, "C23": 0.02}, "work_function_eV": {"clean": 4.87, "with_it": 3.74}, "d_band_centre_of_the_bonded_atoms_when_clean_eV": -1.54, "largest_move_of_a_slab_atom_Å": 0.45, "wavenumbers_cm-1": "832i 43 76 87 106 116 138 155 174 191 218 223 228 238 260 312 335 362 381 422 426 464 487 510 573 600 698 765 797 865 897 902 934 938 981 1004 1015 1020 1069 1098 1112 1126 1158 1200 1221 1268 1303 1343 1350 1351 1363 1368 1395 1415 1423 1428 1435 1440 1447 1454 1455 1535 1542 2802 2918 2936 2944 2952 2961 2971 2996 3004 3009 3010 3014 3033 3036 3092", "structure_Å": "C1 0.00 0.00 2.73; H2 -0.16 0.20 3.80; H3 1.05 -0.30 2.62; H4 -0.63 -0.86 2.44; C5 -0.31 1.23 1.88; C6 0.49 2.42 2.20; H7 -0.07 3.34 2.42; H8 1.30 2.24 2.92; H9 1.35 2.94 1.23; N10 -1.71 1.44 1.50; C11 -2.71 1.46 2.47; C12 -2.34 1.65 3.91; H13 -1.38 2.17 4.01; H14 -2.24 0.67 4.41; H15 -3.10 2.21 4.45; N16 -3.94 1.36 2.04; C17 -5.16 1.50 2.88; H18 -5.97 1.41 2.13; C19 -5.36 2.88 3.51; H20 -4.80 3.03 4.44; H21 -5.07 3.67 2.80; H22 -6.43 3.01 3.74; C23 -5.33 0.33 3.85; H24 -4.62 0.37 4.68; H25 -6.35 0.36 4.27; H26 -5.20 -0.63 3.32; Ni(s) 0.71 1.88 0.19; Al(s) -1.92 2.80 -0.02; Ni(s) -1.92 0.21 -0.18; Al(s) -4.29 1.07 0.10"}}, "notes": ["Whatever has over nine atoms other than H is in a wider cell than the rest. Each energy is taken against its own cell's clean slab.", "In RPBE the reactant lies above the free molecule at this structure, so that method's rates here mean little.", "No barrier was sought between the gas and its adsorbed state."], "run_times": ["a search for a fragment's poses with the learned potential PET-MAD (138 atoms): 1,034 s on 16 vCPUs (AMD EPYC).", "a search for a step's saddles with the learned potential PET-MAD (138 atoms): 2,021 s on 16 vCPUs (Intel Xeon).", "rev-vdW-DF2 search for a saddle and its ends in our DFT code, with the learned potential PET-MAD choosing the steps (138 atoms): 2,248 s on 16 vCPUs (Intel Xeon).", "rev-vdW-DF2 relaxation of a slab in our DFT code (112 atoms): 39 s on 16 vCPUs (AMD EPYC).", "rev-vdW-DF2 single point on a slab in our DFT code, with a search for lower electronic states, 3 runs (112 to 138 atoms): 30 to 573 s each on 16 vCPUs (AMD EPYC, Intel Xeon).", "r²SCAN+rVV10 single point on a slab in our DFT code, with a search for lower electronic states, 2 runs (112 to 138 atoms): 181 to 1,447 s each on 16 vCPUs (AMD EPYC, Intel Xeon).", "optB88-vdW single point on a slab in our DFT code, with a search for lower electronic states, 2 runs (112 to 138 atoms): 49 to 165 s each on 16 vCPUs (AMD EPYC, Intel Xeon).", "RPBE single point on a slab in our DFT code, with a search for lower electronic states, 2 runs (112 to 138 atoms): 39 to 73 s each on 16 vCPUs (AMD EPYC).", "searches for saddles and their ends with a learned potential, and not DFT (138 atoms): 18 s on one shared H100.", "rev-vdW-DF2 force constants of an adsorbate by finite differences in our DFT code, 5 runs (138 atoms): 807 to 2,601 s each on 16 vCPUs (AMD EPYC, Intel Xeon)."]}